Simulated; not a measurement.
{"formula": "Na2C2", "space_group": "Immm", "property": "refractive index and optical absorption", "method": {"name": "r²SCAN by independent particles, moved to HSE06's gap, without excitons, local fields, phonons or spin–orbit coupling", "program": "dft", "known_error": "In our tests on 54 crystals with direct gaps over 1.2 eV, it missed the refractive index measured below the gap by 3% on average, while Abbe numbers were about a quarter too high, and absorption near the edge was often only half the measured."}, "notes": ["Local fields, which are strong in a molecule or a molecular ion, would lower the index most along its bonds, and can halve the birefringence.", "Coordinates of k are in the reciprocal axes of the conventional cell.", "The remaining notes are on the crystal's structure and ground state.", "The gap in r²SCAN is typically 20 to 30% too narrow, by our tests."], "values": {"refractive_index_at_long_wavelengths": 1.63, "electronic_permittivity": 2.65, "refractive_index_at_589_nm": 1.66, "refractive_index_at_589_nm_by_polarisation": {"along a": 1.56, "along b": 1.82, "along c": 1.58}, "birefringence_at_long_wavelengths": 0.238, "birefringence_at_589_nm": 0.262, "abbe_number": 29, "onset_of_direct_absorption_at_1_per_μm_eV": 5.05, "onset_above_band_gap_eV": 0.26, "onset_of_direct_absorption_at_10_per_μm_eV": 6.19, "direct_absorption_at_589_nm_per_μm": 0, "efficiency_of_an_ideal_solar_cell_0.5_μm_thick_by_direct_absorption_percent": 0.0}, "structure": {"cell": {"a": 4.123, "b": 5.401, "c": 6.321}, "sites": [["Na", "4i", 0, 0, 0.2455], ["C", "4g", 0, 0.384, 0]], "relaxed_in": "r²SCAN", "starting_structure": "a measured one from the Crystallography Open Database"}, "ground_state": {"method": "r²SCAN", "program": "dft", "energy_above_hull_meV_per_atom": 114, "magnetic_order": "none"}, "notes_on_the_results": {"notes": ["Every transition is moved up by 0.99 eV, which makes the least direct gap 4.81 eV, as in HSE06. The band gap in HSE06 is 4.78 eV, and without phonons nothing is absorbed between the two.", "The transition across r²SCAN's least direct gap, at the zone-boundary point k = (0.5, 0.5, 0), is forbidden or nearly so: its Kane energy 2|p|²/m is under 0.01 eV. The first transition at that point whose mean Kane energy is 1 eV or more lies 1.52 eV higher.", "Some polarisation reaches 1 per μm at 4.98 eV, and at 5.31 eV all of them do, a spread of 0.33 eV. By axis, it is first reached at 5.31 eV along a, 5.12 eV along b and 4.98 eV along c.", "Up to 12 eV, the mean ε₂, smoothed by 0.1 eV, has peaks of 4.2 at 6.8 eV, 4.1 at 7.5 eV, 4.2 at 8.5 eV and 3.6 at 9.9 eV.", "The onsets share the error of HSE06's gap. In our tests on crystals other than halides to which it gave 4 to 6 eV, HSE06 missed 14 measured band gaps by 0.4 eV on average, nearly always too narrow, and 28 edges of absorption by as much, either way."]}, "run_times": {"this_property": ["HSE06 single point with band energies (4 atoms, 75 k-points, bands at 4 k-points): 7 s on 16 vCPUs (AMD EPYC).", "r²SCAN single point with independent-particle optics (4 atoms, 256 k-points, 128-point k-mesh for the optics, 28 bands, k·p interpolation between the k-points): 21 s on 4 vCPUs (AMD EPYC).", "r²SCAN single point with independent-particle optics (4 atoms, 256 k-points, 1 k-point for the optics, 9 empty bands): 4 s on 4 vCPUs (AMD EPYC).", "Together these used 3.5 vCPU-minutes."]}}